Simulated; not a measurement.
{"formula": "Rb3UO4", "space_group": "Cmmm", "property": "refractive index and optical absorption", "method": {"name": "r²SCAN+U by independent particles, moved to HSE06's gap, without excitons, local fields, phonons or spin–orbit coupling", "program": "dft", "known_error": "We have no test on magnets, and in our tests on 54 other crystals with direct gaps over 1.2 eV, it missed the refractive index measured below the gap by 3% on average."}, "notes": ["In a magnet one shift for all transitions is crude, and those within an ion's own shell, which colour many such crystals, are missing. With uranium, spin–orbit coupling could lower the edge by anything from almost nothing to about 1.2 eV, and no value from this spectrum is corrected for that. If p, d or f levels of uranium form a band edge, spin–orbit coupling mixes them, which can brighten a weak or forbidden transition, though not one that parity forbids, and can shrink the spread between polarisations. r²SCAN+U misplaces the f levels of uranium, so the transitions from or to them are unreliable.", "Spin–orbit coupling, which is left out, splits a partly filled f shell, and may change the gap and this spectrum markedly.", "The onsets share the error of HSE06's gap. We have no test on such magnets, and in our tests on four magnetic dioxides of actinides HSE06 missed the measured gap by 0.3 eV on average.", "The remaining notes are on the crystal's structure and ground state.", "The ground state's moments on uranium are the spins alone, without the orbital moments that spin–orbit coupling brings. The real moments on uranium, and their order, may be quite different, or they may vanish.", "In our tests on UO₂, CeO₂ and CeF₃, the gap in r²SCAN+U was about 1 to 3 eV too narrow (against the measured gaps in Chen and Kaltsoyannis, J. Phys. Chem. C 126, 11426, 2022; Lukens et al., Chemical Science, 2023; and Itoh et al., Journal of Luminescence, 2009).", "With spin–orbit coupling a gap in r²SCAN+U is usually too narrow, so it needn't be nearer the real one than the gap without.", "r²SCAN+U can choose the wrong magnetic order, or give one to a crystal that really has none."], "structure": {"cell": {"a": 7.614, "b": 11.588, "c": 3.633}, "sites": [["Rb", "2a", 0, 0, 0], ["Rb", "4f", 0.25, 0.25, 0.5], ["U", "2b", 0.5, 0, 0], ["O", "4h", 0.308, 0, 0.5], ["O", "4i", 0, 0.328, 0]], "relaxed_in": "r²SCAN+U (U = 1 eV on uranium)", "starting_structure": "a guess, made by putting other elements into another crystal's structure, and relaxing or resizing it with learned potentials"}, "values": {"refractive_index_at_long_wavelengths": 1.8, "electronic_permittivity": 3.26, "refractive_index_at_589_nm": 1.84, "refractive_index_at_589_nm_by_polarisation": {"along a": 1.77, "along b": 1.9, "along c": 1.84}, "birefringence_at_long_wavelengths": 0.122, "birefringence_at_589_nm": 0.131, "abbe_number": 32, "onset_of_direct_absorption_at_1_per_μm_eV": 4.24, "onset_above_band_gap_eV": 1.44, "onset_of_direct_absorption_at_10_per_μm_eV": 5.1, "direct_absorption_at_589_nm_per_μm": 0, "efficiency_of_an_ideal_solar_cell_0.5_μm_thick_by_direct_absorption_percent": 0.5}, "ground_state": {"method": "r²SCAN+U", "program": "dft", "energy_above_hull_meV_per_atom": 0, "magnetic_order": "antiferromagnetic"}, "notes_on_the_results": {"notes": ["Every transition is moved up by 0.90 eV, which makes the least direct gap 2.80 eV, as in HSE06. That is also its band gap.", "The transition across r²SCAN+U's least direct gap is forbidden or nearly so: its Kane energy 2|p|²/m is under 0.01 eV. The first transition at that point whose mean Kane energy is 1 eV or more lies 2.57 eV higher.", "Direct absorption that is under 1 per μm, but can still matter in a thick piece, begins at the least direct gap of 2.80 eV.", "Some polarisation reaches 1 per μm at 3.72 eV, and at 4.75 eV all of them do, a spread of 1.03 eV. By axis, it is first reached at 4.72 eV along a, 3.72 eV along b and 4.23 eV along c. In between, the strongest absorption falls back to 1.1 per μm, at 3.80 eV.", "Up to 10 eV, the mean ε₂, smoothed by 0.1 eV, has peaks of 2.2 at 6.0 eV, 2.5 at 6.5 eV and 3.0 at 7.9 eV.", "Sunlight (AM1.5G) offers 3.1 mA/cm² above the band gap of 2.80 eV, of which a film 500 nm thick on a mirror, with no reflection at its front, absorbs 0.2. With only the radiative loss of a perfect absorber with that gap, a film's efficiency would be 0.5%."]}, "run_times": {"this_property": ["HSE06 single point with band energies, 2 runs (16 atoms, 3×3×3 k-mesh, bands at 5 k-points, spin-polarised): 2.5 to 3.9 min each on 16 vCPUs (Intel Xeon).", "PBEsol+U single point, 2 runs (16 atoms, 8 k-points, spin-polarised): 5 to 6 s each on 4 vCPUs (Intel Xeon).", "PBEsol+U search for the lowest filling of the orbitals (16 atoms, 8 k-points, spin-polarised, light settings): 13 s on 4 vCPUs (Intel Xeon).", "r²SCAN+U single point with independent-particle optics, 2 runs (16 atoms, 128 k-points, spin-polarised): 26 s (1 k-point for the optics, 50 empty bands) and 8.4 min (86 empty bands, k·p interpolation between the k-points) on 16 vCPUs (Intel Xeon).", "Together these used 4.1 vCPU-hours."]}}